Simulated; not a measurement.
{"formula": "Co3SnGe2", "space_group": "P6/mmm", "property": "relaxed structure and formation energy", "method": {"name": "r²SCAN", "program": "dft", "known_error": "On alloys and other crystals with few anions or none in our tests, it missed measured formation enthalpies by 0.05 eV per atom and volumes by 1.5% on average. Its competing phases and elements may have used one too. Put on one zero, their energies agreed within 0.13 meV per atom in nine of ten, but about one magnetic run in fifty ended in another state."}, "notes": ["A learned potential took the relaxation's first steps, and DFT finished it. No distortion of lower symmetry was looked for, except any that an order of spins or orbitals brings, so the crystal may be unstable against one.", "The values with spin–orbit coupling rest on a further run, with no atom moved. All the others leave it out.", "The hull is built from a list of measured and predicted phases of these elements, in the same method. Most of those were relaxed by a learned potential and then loosely by DFT, which in a few left the potential's cell as it was.", "In our tests the cohesive energies of 22 transition metals missed by 0.4 eV per atom on average, and a compound carries its elements' errors in proportion.", "The states at the Fermi level are averaged over about 0.1 eV.", "Our list of phases has no other structure of this formula, so none was compared.", "r²SCAN puts the magnetic metals Cr, Fe and Co too low in energy beside many of their compounds, so one that has been made can seem unstable, most of all where that element is among its competing phases. In our tests, the formation energies of CoSb, Co₂P, Zr₂Co, HfCo₂, FeGe, FeSi and Cr₃Si lay about 0.1 to 0.2 eV per atom above measured ones, but those of Pt's alloys with Cr or Fe (CrPt₃, FePt, FePt₃ and Fe₃Pt) lay about as far below. r²SCAN puts grey tin, the reference for Sn, about 0.1 eV per atom too far below white tin, the metal (against the real difference in Mehl et al., arXiv:2010.07168). So a metal's formation energy can be about 0.1 eV too high for each Sn atom, as our fit to measured intermetallics also finds, with a wide scatter. That changes its energy above the hull only where elemental Sn is a competing phase."], "values": {"formation_energy_eV_per_atom": -0.062, "energy_above_hull_meV_per_atom": 7, "cohesive_energy_eV_per_atom": 4.26, "band_gap_eV": 0.0, "states_at_fermi_level_per_eV_per_atom": 0.32, "unenhanced_sommerfeld_coefficient_mJ_per_K2_per_mol_of_atoms": 0.75, "density_g_per_cm3": 8.53, "volume_Å3_per_atom": 14.3, "magnetic_order": "none", "formation_energy_with_spin_orbit_eV_per_atom": -0.062, "band_gap_with_spin_orbit_eV": 0.0, "states_at_fermi_level_with_spin_orbit_per_eV_per_atom": 0.32, "dimensions_of_bonding": 3, "is_polar": false, "nearest_neighbours_Å": {"Co–Ge": 2.4, "Co–Sn": 2.56}, "neighbours": {"Co": "4 Ge at 2.40 Å, 4 Co at 2.56 Å and 2 Sn at 2.56 Å", "Sn": "6 Co at 2.56 Å", "Ge": "6 Co at 2.40 Å"}, "shortest_distances_of_other_pairs_Å": {"Ge–Ge": 2.96, "Sn–Ge": 3.51, "Sn–Sn": 3.78}, "lowest_mixture_of_other_formulas": [{"formula": "CoGe", "space_group": "Pnma", "share_of_atoms": 0.667, "formation_energy_eV_per_atom": -0.104, "structure_is_by_analogy": true}, {"formula": "Co", "share_of_atoms": 0.167}, {"formula": "Sn", "share_of_atoms": 0.167}], "energy_above_that_mixture_meV_per_atom": 7}, "structure": {"cell": {"a": 5.121, "c": 3.779}, "sites": [["Co", "3f", 0.5, 0, 0], ["Sn", "1a", 0, 0, 0], ["Ge", "2d", "1/3", "2/3", 0.5]], "relaxed_in": "r²SCAN", "before_relaxation": {"source": "a guess, made by putting other elements into another crystal's structure, and relaxing or resizing it with learned potentials", "space_group": "P6/mmm", "cell": {"a": 5.144, "c": 3.753}, "sites": [["Co", "3f", 0.5, 0, 0], ["Sn", "1a", 0, 0, 0], ["Ge", "2d", "1/3", "2/3", 0.5]]}}, "notes_on_the_results": {"notes": ["The formation energy is relative to ferromagnetic fcc Co (lower in r²SCAN than its usual form), grey Sn and diamond Ge.", "The relaxed crystal is itself among the listed phases, one built by analogy with a form of Mn₃SnGe₂.", "No lower state came from starting with parallel or opposed spins."]}, "run_times": {"relaxation_and_ground_state": ["The learned potential PET-OMat, first guess at the structure, which DFT may not use (6 atoms): 10 s on 4 vCPUs (AMD EPYC).", "r²SCAN single point, 13 runs: from 4 s (6 atoms, 441 k-points, light settings) to 28 s (12 atoms, 245 k-points, spin-polarised, light settings) on 4 vCPUs (AMD EPYC), summing to 2.5 min.", "r²SCAN relaxation (6 atoms, 490 k-points, 5 steps): 10 s on 4 vCPUs (AMD EPYC).", "r²SCAN single point with band energies (6 atoms, 704 k-points, bands at 213 k-points): 10 s on 4 vCPUs (AMD EPYC).", "r²SCAN single point with density of states (6 atoms, 288 k-points, 2,304-point k-mesh for the density of states): 7 s on 4 vCPUs (AMD EPYC).", "r²SCAN+SOC single point with density of states (6 atoms, 288 k-points, 2,304-point k-mesh for the density of states): 12 s on 16 vCPUs (AMD EPYC).", "Together these used 16 vCPU-minutes."]}}